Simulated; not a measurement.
{"formula": "InMo3S3", "space_group": "P6_3/m", "property": "relaxed structure and formation energy", "method": {"name": "r²SCAN", "program": "dft", "known_error": "On compounds other than oxides and halides in our tests, it missed measured formation enthalpies by 0.06 eV per atom and volumes by 1.6% on average. Its competing phases and elements may have used any of our builds. Put on one zero, their energies agreed within 0.13 meV per atom in nine of ten, but about one magnetic run in fifty ended in another state."}, "notes": ["A learned potential took the relaxation's first steps, and DFT finished it. No distortion of lower symmetry was looked for, except any that an order of spins or orbitals brings, so the crystal may be unstable against one.", "The hull is built from a list of measured and predicted phases of these elements, in the same method. Most of those were relaxed by a learned potential and then loosely by DFT, which in a few left the potential's cell as it was.", "In our tests the cohesive energies of 22 transition metals missed by 0.4 eV per atom on average, and a compound carries its elements' errors in proportion.", "The formation energy is relative to tetragonal In, bcc Mo and orthorhombic S₈.", "Our list of phases has no other structure of this formula, so none was compared."], "caution": "Some of these results are doubtful; see the notes after them.", "structure": {"cell": {"a": 8.711, "c": 4.432}, "sites": [["In", "2c", "1/3", "2/3", 0.25], ["Mo", "6h", 0.0379, 0.1911, 0.25], ["S", "6h", 0.3607, 0.2866, 0.25]], "relaxed_in": "r²SCAN", "before_relaxation": {"source": "a calculated one, made by putting other elements into a structure from the Materials Project or the Crystallography Open Database and relaxing it with the learned potential PET-OMat", "space_group": "P6_3/m", "cell": {"a": 8.811, "c": 4.441}, "sites": [["In", "2c", "1/3", "2/3", 0.25], ["Mo", "6h", 0.0373, 0.1904, 0.25], ["S", "6h", 0.3552, 0.2839, 0.25]]}}, "values": {"formation_energy_eV_per_atom": -0.612, "energy_above_hull_meV_per_atom": 27, "cohesive_energy_eV_per_atom": 4.63, "band_gap_eV": 0.0, "states_at_fermi_level_per_eV_per_atom": 0.009, "unenhanced_sommerfeld_coefficient_mJ_per_K2_per_mol_of_atoms": 0.02, "density_g_per_cm3": 5.69, "volume_Å3_per_atom": 20.8, "magnetic_order": "none", "dimensions_of_bonding": 3, "is_polar": false, "nearest_neighbours_Å": {"Mo–S": 2.48, "In–S": 3.33}, "neighbours": {"In": "9 S (6 at 3.33 and 3 at 3.44 Å) and 3 Mo at 3.62 Å", "Mo": "4 S (1 at 2.48, 1 at 2.50 and 2 at 2.59 Å), 6 Mo (2 at 2.64 and 4 at 2.69 Å) and 1 In at 3.62 Å", "S": "4 Mo (1 at 2.48, 1 at 2.50 and 2 at 2.59 Å) and 3 In (2 at 3.33 and 1 at 3.44 Å)"}, "lowest_mixture_of_other_formulas": [{"formula": "MoS2", "space_group": "P6_3/mmc", "share_of_atoms": 0.643, "formation_energy_eV_per_atom": -0.977, "structure_is_from": "the Materials Project"}, {"formula": "MoIn4", "space_group": "Im-3m", "share_of_atoms": 0.179, "formation_energy_eV_per_atom": -0.06, "structure_is_from": "Alexandria"}, {"formula": "Mo", "share_of_atoms": 0.179}], "energy_above_that_mixture_meV_per_atom": 27}, "notes_on_the_results": {"notes": ["The states at the Fermi level are averaged over about 0.1 eV. The mesh of k-points doesn't resolve so few, so they and the Sommerfeld coefficient are only rough.", "Through its 9 S, In shares faces with 2 In and 3 Mo, edges with 6 In and 6 Mo, and corners with 15 Mo. Through its 4 S, Mo shares a face with 1 In, edges with 2 In and 4 Mo, and corners with 5 In and 4 Mo (Mo–S–Mo 64 to 117°).", "The relaxed crystal is itself among the listed phases, one built by analogy with a form of InMo₃Se₃.", "No moments survive from a start with parallel spins.", "It has no gap, as the valence and conduction bands overlap, by at least 0.09 eV.", "Its bands, in r²SCAN, touch or overlap only slightly, and that functional can close a real gap."]}, "run_times": {"relaxation_and_ground_state": ["r²SCAN single point (14 atoms, 45 k-points, spin-polarised): 13 s on 4 vCPUs (Intel Xeon 6975P-C).", "r²SCAN relaxation, 2 runs (14 atoms): 22 s (45 k-points, 7 steps) and 24 s (225 k-points, 3 steps) on 4 vCPUs (Intel Xeon).", "r²SCAN single point with band energies, 3 runs (14 atoms, 112 k-points): from 7 s (bands at 8 k-points) to 75 s (bands at 333 k-points) on 4 vCPUs, summing to 1.9 min.", "Together these used 11 vCPU-minutes."]}}